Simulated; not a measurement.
{"formula": "Rb2NaMoF6", "space_group": "Fm-3m", "property": "orbital make-up of the electronic states", "method": {"name": "r²SCAN+U (U = 2.7 eV on Mo), with Löwdin's projections of the states", "program": "our DFT code", "known_error": "In our tests on eleven compounds of Cr to Ni, VASP's U, which acts on other orbitals than our DFT code's, gave the d states 1 to 9 points more of the valence edge, in one made the lowest empty state another band's, and moved the d states' centre up by up to 0.4 eV and the anion's p down by up to 0.6 in the five where those were compared, while another choice of orbitals often changes a share by 10 to 60% of itself."}, "notes": ["Our DFT code projects the states on free atoms' orbitals, made orthogonal by Löwdin's method, and our own script averages over energy, so counts and shares are approximate.", "A shell's centre is the mean energy of the middle 80% of its filled states, over all its element's atoms, and its marks are the means around their 10% and 90% points. Its count includes its share of the bonds, so a formally empty shell has one too.", "What a shell has below the lowest energy that is counted, as in the 2s bands of N, O and F, is left out, so its count can be short.", "Energies are from the valence-band top, and states are counted down to −12 eV, or −17 for Rb 4p. A shell may have gaps between its marks, so its centre is a mean and needn't be a level. Weight in a distant band can pull a mark far out, and the centre too.", "The U lowers the filled states of the shell that it acts on and raises the empty ones, so these figures depend on its size.", "The shares of the highest filled and the lowest empty state are means over any states that are degenerate with them. Those within 0.3 eV can differ, since a flatter band nearby can outweigh that state.", "These states are calculated without spin–orbit coupling, which would split Rb 4p.", "The remaining notes are on the crystal's structure and ground state.", "The gap in r²SCAN+U may be too narrow, but a U on Mo or W can also open a gap in a crystal that is really a metal.", "r²SCAN+U can choose the wrong magnetic order, or give one to a crystal that really has none."], "caution": "Some of these results are doubtful; see the notes after them.", "structure": {"cell": {"a": 8.618}, "sites": [["Rb", "8c", 0.25, 0.25, 0.25], ["Na", "4a", 0, 0, 0], ["Mo", "4b", 0.5, 0.5, 0.5], ["F", "24e", 0.2607, 0, 0]], "relaxed_in": "r²SCAN+U (U = 2.7 eV on Mo)", "starting_structure": "a measured one from the Crystallography Open Database"}, "values": {"filled_shells": {"Rb 4p": {"electrons_per_atom": 6.0, "centre_eV": -9.74, "lower_mark_eV": -9.9, "upper_mark_eV": -9.6}, "Mo 4d": {"electrons_per_atom": 3.9, "centre_eV": -2.48, "lower_mark_eV": -5.5, "upper_mark_eV": 0.0}, "F 2p": {"electrons_per_atom": 5.7, "centre_eV": -4.1, "lower_mark_eV": -5.3, "upper_mark_eV": -3.3}}, "shares_within_0.3_eV_of_the_valence_band_top_percent": {"Mo 4d": 67, "F 2p": 30, "the rest": 3}, "shares_within_0.3_eV_of_the_conduction_band_bottom_percent": {"Mo 4d": 2, "F 2p": 1, "the rest": 97}, "shares_of_the_highest_filled_state_percent": {"Mo 4d": 66, "F 2p": 32, "the rest": 1}, "shares_of_the_lowest_empty_state_percent": {"the rest": 100}, "other_spins_edge_below_the_valence_band_top_eV": 3.12, "other_spins_edge_above_the_conduction_band_bottom_eV": 0.25, "top_and_bottom_have_opposite_spins": false}, "ground_state": {"method": "r²SCAN+U", "program": "our DFT code", "energy_above_hull_meV_per_atom": 0, "magnetic_order": "ferromagnetic", "kind_of_order_is_decided_in_this_method": false}, "notes_on_the_results": {"notes": ["The highest energy at which Rb 4p holds most of the states is −9.57 eV, and the next band begins 3.80 eV above that.", "The rest of the states lies in shells that aren't named, such as most elements' outer s, or in no orbital, as between the atoms. At the conduction-band bottom it is so large that the named shells are a poor description. Most metals' empty p shells aren't projected on, so their neighbours' counts and shares take in part of that weight.", "The remaining notes are on the crystal's structure and ground state.", "The magnetic order is undecided, since the lowest states are too close to rank with confidence.", "The gap depends on the order: in r²SCAN+U and on the same k-points, another state, with opposed spins and no net moment, has a gap that is 0.12 eV wider."]}, "run_times": {"this_property": ["Our DFT code, r²SCAN+U single point with density of states (10 atoms, 5×5×5 k-mesh, 11×11×11 k-mesh for the density of states, spin-polarised): 9 s on 16 vCPUs (AMD EPYC)."]}}